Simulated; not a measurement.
{"formula": "BaYAuTe3", "space_group": "P2_1/m", "property": "electric field gradients and quadrupole couplings", "method": {"name": "r²SCAN+rVV10", "program": "dft", "known_error": "These runs use's own PAW data, which differ from the ground state's."}, "notes": ["The gradients are for atoms at rest. Vzz is the tensor's principal value of largest size. A coupling is the size of eQVzz/h, for the isotope's tabulated quadrupole moment Q (Stone, IAEA, INDC(NDS)-0833, 2021). A site's number counts its element's sites in the structure's order.", "Spin–orbit coupling is left out, which can move the gradients at and beside Au and Te. In our tests it moved some heavy elements' by next to nothing, and Bi's in Bi₂Se₃ by over half.", "The remaining notes are on the crystal's structure and ground state.", "Without spin–orbit coupling, a narrow gap in r²SCAN+rVV10 of a compound of Sb, Te, Hg or Tl can be too wide as well as too narrow."], "caution": "Some of these results are doubtful; see the notes after them.", "values": {"sites": {"Ba": {"Vzz_1e21_V_per_m2": 3.19, "asymmetry": 0.66, "isotope": "137Ba", "quadrupole_coupling_size_MHz": 18.2, "highest_NQR_line_MHz": 9.72}, "Y": {"Vzz_1e21_V_per_m2": -2.15, "asymmetry": 0.51}, "Au": {"Vzz_1e21_V_per_m2": 3.47, "asymmetry": 0.74, "Vzz_axis": "at 64° to its shortest bond (to Te)", "isotope": "197Au", "quadrupole_coupling_size_MHz": 46.0, "highest_NQR_line_MHz": 25.0}, "Te1": {"Vzz_1e21_V_per_m2": 22.7, "asymmetry": 0.18}, "Te2": {"Vzz_1e21_V_per_m2": -3.11, "asymmetry": 0.38}, "Te3": {"Vzz_1e21_V_per_m2": -29.6, "asymmetry": 0.85}}}, "structure": {"cell": {"a": 9.077, "b": 4.457, "c": 10.056, "beta": 105.08}, "sites": [["Ba", "2e", 0.1985, 0.25, 0.256], ["Y", "2e", 0.6796, 0.25, 0.1608], ["Au", "2e", 0.0823, 0.25, 0.5861], ["Te", "2e", 0.0978, 0.25, 0.8697], ["Te", "2e", 0.5565, 0.25, 0.8421], ["Te", "2e", 0.7471, 0.25, 0.4711]], "relaxed_in": "r²SCAN+rVV10", "starting_structure": "a calculated one from the Alexandria database"}, "ground_state": {"method": "r²SCAN+rVV10", "program": "dft", "energy_above_hull_meV_per_atom": 18, "magnetic_order": "none"}, "notes_on_the_results": {"notes": ["By Löwdin's projections in the DFT code, Au's d orbitals hold 9.78 electrons, and dxy + dx²−y² − (dxz + dyz)/2 − dz² is 0.00, with z along the axis of Vzz. These counts move charge from anions to cations, so they compare only between sites with like neighbours, and to about 0.03 electron. A positive imbalance makes Vzz more positive, but uneven p orbitals, which aren't counted, often outweigh it.", "The gradient at Au is less sure than the known error says. Those of linear gold(I) were 11 to 38% too small, and those of square-planar gold(III) up to 1.9 mm/s off, most of all where the measured one is near zero.", "Where the asymmetry is near 1, Vzz's sign and axis say little.", "The remaining notes are on the crystal's structure and ground state.", "The crystal lies 18 meV per atom above another structure of this formula, one from Alexandria in space group Cmcm."]}, "run_times": {"this_property": ["r²SCAN+rVV10 single point with electric field gradients (12 atoms, 100 k-points): 80 s on 4 vCPUs (Intel Xeon).", "r²SCAN+rVV10 single point (12 atoms, 100 k-points): 17 s on 16 vCPUs (AMD EPYC).", "Together these used 9.9 vCPU-minutes."]}}